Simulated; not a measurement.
{"formula": "K2Nd2IrO7", "space_group": "R-3c", "property": "electric field gradients and quadrupole couplings", "method": {"name": "r²SCAN", "program": "our DFT code", "known_error": "These runs use our DFT code's usual PAW data, as the ground state did."}, "notes": ["The gradients are for atoms at rest. Vzz is the tensor's principal value of largest size. A coupling is the size of eQVzz/h, for the isotope's tabulated quadrupole moment Q (Stone, IAEA, INDC(NDS)-0833, 2021). A site's number counts its element's sites in the structure's order.", "Spin–orbit coupling is left out, which can move the gradients at and beside Ir. In our tests it moved some heavy elements' by next to nothing, and Bi's in Bi₂Se₃ by over half.", "The gradients are those of the magnetic state, whose order, uneven filling of the orbitals or slight distortion can give a site a gradient or an asymmetry that the structure's symmetry forbids. Where it makes a site's atoms differ, the largest is given. An NQR line leaves out the hyperfine field of that order, which would split it.", "The gradient at Ir depends on how its open d shell is filled, which spin–orbit coupling, left out here, can change. In our tests on four salts of Fe with nearly degenerate d orbitals, the splittings were mostly 1.6 to 3 times too large.", "Any hyperfine field from the 4f moments of Nd is left out.", "The remaining notes are on the crystal's structure and ground state.", "Nd is calculated as trivalent, with its 4f electrons held in the core, so their moment and levels are left out. Its PAW file is pslibrary's, regenerated with an added f projector that was set by agreement with VASP.", "With spin–orbit coupling a gap in r²SCAN is usually too narrow, so it needn't be nearer the real one than the gap without.", "The ground state's values with spin–orbit coupling are our DFT code's without it, plus the changes that VASP finds in r²SCAN, since our DFT code can't add it with our PAW files that hold 4f electrons in the core.", "The magnetic orders were compared without spin–orbit coupling, which is strong on Ir, and can change which is lowest.", "r²SCAN can choose the wrong magnetic order, or give one to a crystal that really has none."], "caution": "The crystal's structure or ground state is in some doubt; see the notes after the results.", "values": {"sites": {"K": {"Vzz_1e21_V_per_m2": -3.61, "asymmetry": 0.0, "isotope": "39K", "quadrupole_coupling_size_MHz": 5.26, "highest_NQR_line_MHz": 2.63}, "Nd": {"Vzz_1e21_V_per_m2": null}, "Ir": {"Vzz_1e21_V_per_m2": 6.21, "asymmetry": 0.03, "Vzz_axis": "along c", "isotope": "191Ir", "quadrupole_coupling_size_MHz": 123, "highest_NQR_line_MHz": 61.3}, "O1": {"Vzz_1e21_V_per_m2": -3.25, "asymmetry": 0.02, "isotope": "17O", "quadrupole_coupling_size_MHz": 2.01, "highest_NQR_line_MHz": 0.604}, "O2": {"Vzz_1e21_V_per_m2": 6.56, "asymmetry": 0.1, "isotope": "17O", "quadrupole_coupling_size_MHz": 4.06, "highest_NQR_line_MHz": 1.22}}}, "structure": {"cell": {"a": 5.67, "c": 38.152}, "sites": [["K", "12c", 0, 0, 0.0869], ["Nd", "12c", 0, 0, 0.191], ["Ir", "6b", 0, 0, 0], ["O", "6a", 0, 0, 0.25], ["O", "36f", 0.0135, 0.4306, 0.1939]], "relaxed_in": "r²SCAN", "starting_structure": "a calculated one from the Materials Project"}, "ground_state": {"method": "r²SCAN", "program": "our DFT code", "energy_above_hull_meV_per_atom": 0, "magnetic_order_without_4f_moments": "antiferromagnetic"}, "notes_on_the_results": {"notes": ["In 10²¹ V/m², Vzz comes out as −15.0 (asymmetry 0.03) at Nd. That isn't given as a value, since the 4f electrons are frozen as a round shell, which leaves out their own gradient.", "Among the atoms of Ir, Vzz lies along 2 different directions.", "By Löwdin's projections in our DFT code, Ir's d orbitals hold 6.56 electrons, and dxy + dx²−y² − (dxz + dyz)/2 − dz² is −0.09, with z along the axis of Vzz. These counts move charge from anions to cations, so they compare only between sites with like neighbours, and to about 0.03 electron. A positive imbalance makes Vzz more positive, but uneven p orbitals, which aren't counted, often outweigh it.", "The gradient at Ir is less sure than the known error says.", "The remaining notes are on the crystal's structure and ground state.", "The ground state's band edges weren't searched for again with spin–orbit coupling, so its gap with that may be too wide.", "Without a U, the gap in r²SCAN of a compound with moments on an open d shell can be several times too narrow."]}, "run_times": {"this_property": ["Our DFT code, r²SCAN single point with electric field gradients (48 atoms, 72 k-points, spin-polarised): 71 s on 16 vCPUs (AMD EPYC).", "Our DFT code, r²SCAN single point (48 atoms, 72 k-points, spin-polarised): 1.8 min on 16 vCPUs (AMD EPYC).", "Together these used 48 vCPU-minutes."]}}